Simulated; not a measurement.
{"formula": "RhPt5B3", "space_group": "C2/m", "property": "optical response and colour of a metal", "method": {"name": "r²SCAN", "program": "dft", "known_error": "In our tests on 21 metals, its reflectance near 633 nm missed the measured one by 4 percentage points in the median, but by 19 to 28 in copper, TiN and AuAl₂, and in an earlier test by 38 in VN."}, "notes": ["The spectrum is that of independent particles, without local fields or spin–orbit coupling. The free electrons' damping isn't calculated, but taken as 0.1 eV. The transitions between bands are smeared by 0.1 eV, and their lifetimes, which would smooth peaks and dips, are left out.", "A reflectance is a flat surface's at normal incidence, and the colour is that of its mirror reflection in daylight. They and ε are means over polarisations. The film is free-standing and has that mean ε, and the sunlight is AM1.5G. The sphere is far smaller than the wavelength, and a value for a range is a mean over photon energy.", "The lowest plasmon is taken as the first energy at which ε₁ rises through zero with an ε₂ under 2, or under 5 if that zero is sharp. The strongest peak of energy loss can lie far higher. Over 8 eV ε₁ often grazes zero, so the plasmon can be many eV wide, and another zero could have counted. Its energy hasn't been tested against measurement."], "structure": {"cell": {"a": 9.516, "b": 7.037, "c": 7.702, "beta": 113.47}, "sites": [["Rh", "4i", 0.0991, 0, 0.2976], ["Pt", "4g", 0, 0.2997, 0], ["Pt", "4i", 0.2329, 0, 0.0331], ["Pt", "4i", 0.4365, 0, 0.635], ["Pt", "8j", 0.1676, 0.1998, 0.6655], ["B", "2a", 0, 0, 0], ["B", "2c", 0, 0, 0.5], ["B", "4i", 0.3274, 0, 0.3353], ["B", "4i", 0.3334, 0, 0.8321]], "relaxed_in": "r²SCAN", "starting_structure": "a calculated one from the Alexandria database"}, "values": {"unscreened_plasma_energy_of_free_electrons_eV": 4.6, "least_unscreened_plasma_energy_over_polarisations_eV": 3.16, "polarisation_of_plasmon_and_onset": "in the direction in which the crystal conducts best", "lowest_plasmon_eV": 21.35, "interband_onset_eV": null, "reflectance_percent": {"450 nm": 40, "550 nm": 47, "633 nm": 51, "650 nm": 52}, "permittivity_at_633_nm": {"ε1": 0.37, "ε2": 15}, "interband_ε2": {"0.5 eV": 16, "0.75 eV": 14, "1 eV": 23, "1.25 eV": 27, "1.5 eV": 23, "2 eV": 14, "3 eV": 11, "5 eV": 12}, "colour_CIELAB": {"L*": 74, "a*": 1, "b*": 7, "C*": 7}, "sunlight_absorbed_by_an_opaque_piece_percent": 46, "daylight_through_a_10_nm_film_percent": 32, "width_of_hyperbolic_range_eV": 0.0, "absorption_of_a_small_sphere_in_water_um2_per_um3": {"400 to 700 nm": 17, "700 to 1350 nm": 5.1}, "mean_interband_ε2_from_800_to_2500_nm": 21}, "ground_state": {"method": "r²SCAN", "program": "dft", "energy_above_hull_meV_per_atom": 67, "magnetic_order": "none"}, "notes_on_the_results": {"notes": ["The free electrons' plasma energy is 4.60 eV (5.3 along b, 5.1 at 17° from c and 3.2 at 40° from a). The plasmon is given for light polarised in the direction in which the crystal conducts best. That polarisation's ε₁ first rises through zero at 2.64 eV, but with an ε₂ of 9.8 that is too damped to count as a plasmon. The lowest zero that is sharp, or has little loss, is the plasmon at 21.35 eV.", "Up to 8 eV, the mean ε₂ of the transitions between bands has local peaks of 28 at 1.2 eV and 13 at 4.2 eV. For light polarised in the direction in which the crystal conducts best, the ε₂ of the transitions between bands is already over 1 at 0.3 eV, the lowest energy that is looked at, so no onset is given. A clear window, in which it stays under 1 just above the plasmon, is looked for only where the plasmon lies under 5 eV.", "At 633 nm, by axis, ε is −4.9 + 15i along b, −3.2 + 14i at 24° from c and 9.3 + 15i at 48° from a. Depending on the polarisation, the reflectance runs from 44 to 57%, a contrast of 13 points.", "The absorption of a small sphere of it in water has no strong, clear peak between 0.5 and 5 eV, but rises to 42 μm² per μm³ by 5 eV. The sphere's plasmon needs ε₁ near −3.5 and a small ε₂.", "From 0.71 eV to 2.64 eV, ε₁ is negative for one polarisation and positive for another, and that is the widest of several such stretches. But to count as hyperbolic it has to be larger in size than ε₂ in both, and no such range is 0.05 eV wide. Within that stretch it comes nearest at 0.78 eV, where ε is −18 + 23i at 27° from c and 6.8 + 9.4i at 50° from a."]}, "run_times": {"this_property": ["r²SCAN single point with independent-particle optics (18 atoms, 240 k-points, 120-point k-mesh for the optics, 253 bands, k·p interpolation between the k-points): 2.2 min on 16 vCPUs (Intel Xeon)."]}}